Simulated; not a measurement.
{"formula": "YSc2AuC", "space_group": "P4/mmm", "property": "relaxed structure and formation energy", "method": {"name": "r²SCAN", "program": "our DFT code", "known_error": "On alloys and other crystals with few anions or none in our tests, it missed measured formation enthalpies by 0.05 eV per atom and volumes by 1.5% on average. Its competing phases and elements may have used any of our builds. Put on one zero, their energies agreed within 0.13 meV per atom in nine of ten, but about one magnetic run in fifty ended in another state."}, "notes": ["A learned potential took the relaxation's first steps, and DFT finished it. No distortion of lower symmetry was looked for, except any that an order of spins or orbitals brings, so the crystal may be unstable against one.", "The values with spin–orbit coupling rest on a further run, with no atom moved. All the others leave it out. In our tests on six compounds, our DFT code and VASP differed by 0.01 eV per atom on average in the coupling's effect on the formation energy.", "The hull is built from a list of measured and predicted phases of these elements, in the same method. Most of those were relaxed by a learned potential and then loosely by DFT, which in a few left the potential's cell as it was.", "In our tests the cohesive energies of 22 transition metals missed by 0.4 eV per atom on average, and a compound carries its elements' errors in proportion.", "The states at the Fermi level are averaged over about 0.1 eV.", "Our list of phases has no other structure of this formula, so none was compared."], "values": {"formation_energy_eV_per_atom": -0.673, "energy_above_hull_meV_per_atom": 57, "cohesive_energy_eV_per_atom": 5.32, "band_gap_eV": 0.0, "states_at_fermi_level_per_eV_per_atom": 0.57, "unenhanced_sommerfeld_coefficient_mJ_per_K2_per_mol_of_atoms": 1.34, "density_g_per_cm3": 6.61, "volume_Å3_per_atom": 19.49, "magnetic_order": "none", "formation_energy_with_spin_orbit_eV_per_atom": -0.691, "band_gap_with_spin_orbit_eV": 0.0, "states_at_fermi_level_with_spin_orbit_per_eV_per_atom": 0.58, "dimensions_of_bonding": 3, "is_polar": false, "nearest_neighbours_Å": {"Sc–C": 2.22, "Y–C": 2.47, "Y–Au": 3.14}, "neighbours": {"Y": "2 C at 2.47 Å (180° apart), 4 Au at 3.14 Å and 8 Sc at 3.32 Å", "Sc": "2 C at 2.22 Å (180° apart), 4 Sc at 3.14 Å, 4 Y at 3.32 Å and 4 Au at 3.32 Å", "Au": "4 Y at 3.14 Å and 8 Sc at 3.32 Å [cuboctahedron]", "C": "4 Sc at 2.22 Å and 2 Y at 2.47 Å [CSc₄Y₂ octahedron]"}, "lowest_mixture_of_other_formulas": [{"formula": "Sc3AuC", "space_group": "Pnma", "share_of_atoms": 0.4, "formation_energy_eV_per_atom": -0.76, "structure_is_from": "OQMD"}, {"formula": "Sc4C3", "space_group": "I-43d", "share_of_atoms": 0.28, "formation_energy_eV_per_atom": -0.641, "structure_is_from": "the Materials Project"}, {"formula": "Y2Au", "space_group": "Pnma", "share_of_atoms": 0.24, "formation_energy_eV_per_atom": -0.709, "structure_is_from": "the Materials Project"}, {"formula": "YAu", "space_group": "Cmcm", "share_of_atoms": 0.08, "formation_energy_eV_per_atom": -0.957, "structure_is_from": "the Materials Project"}], "energy_above_that_mixture_meV_per_atom": 57}, "structure": {"cell": {"a": 4.44, "c": 4.944}, "sites": [["Y", "1a", 0, 0, 0], ["Sc", "2e", 0, 0.5, 0.5], ["Au", "1c", 0.5, 0.5, 0], ["C", "1b", 0, 0, 0.5]], "relaxed_in": "r²SCAN", "before_relaxation": {"source": "a calculated one from the Alexandria database", "space_group": "P4/mmm", "cell": {"a": 4.46, "c": 4.968}, "sites": [["Y", "1a", 0, 0, 0], ["Sc", "2e", 0, 0.5, 0.5], ["Au", "1c", 0.5, 0.5, 0], ["C", "1b", 0, 0, 0.5]]}}, "notes_on_the_results": {"notes": ["The formation energy is relative to hcp Y (ferromagnetic in r²SCAN, unlike the real metal; the moments lower that metal by about 40 meV per Y atom), hcp Sc (ferromagnetic in r²SCAN, unlike the real metal; the moments lower that metal by about 40 meV per Sc atom), fcc Au and graphite.", "No lower state came from starting with parallel spins. The first, coarse run had moments, which died in the relaxation."]}, "run_times": {"relaxation_and_ground_state": ["The learned potential PET-MAD, first guess at the structure, which DFT may not use (5 atoms): 16 s on 4 vCPUs (AMD EPYC).", "Our DFT code, r²SCAN single point, 5 runs (5 atoms): from 7 s (320 k-points, light settings) to 12 s (896 k-points) on 4 vCPUs (AMD EPYC), summing to 49 s.", "Our DFT code, r²SCAN relaxation, 2 runs (5 atoms, 360 k-points, spin-polarised, 5 steps): 17 to 19 s each on 4 vCPUs (AMD EPYC).", "Our DFT code, r²SCAN single point with band energies (5 atoms, 490 k-points, bands at 228 k-points): 12 s on 4 vCPUs (AMD EPYC).", "Our DFT code, r²SCAN single point with density of states (5 atoms, 216 k-points, 1,728-point k-mesh for the density of states): 15 s on 4 vCPUs (AMD EPYC).", "Our DFT code, r²SCAN+SOC single point with density of states (5 atoms, 216 k-points, 1,728-point k-mesh for the density of states): 10 s on 16 vCPUs (AMD EPYC).", "Together these used 11 vCPU-minutes."]}}